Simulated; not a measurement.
{"formula": "Sr2Pd2Sb", "space_group": "C2/c", "property": "plasma frequency and Fermi velocity", "method": {"name": "r²SCAN+rVV10", "program": "The DFT code and BoltzTraP2 26.3.1", "known_error": "In our tests on 28 metals, its plasma frequencies missed the measured ones by 13% in the median and were mostly too high, most of all in the magnets Fe and FeSn, at 1.7 and 2.6 times the measured."}, "notes": ["BoltzTraP2 interpolated the bands from 4720 irreducible k-points. The sums over the Fermi surface are at 300 K, without spin–orbit coupling. The plasma frequency is Drude's, unscreened. All electrons are taken to have one mean free path λ, which isn't calculated. Correlations that make electrons heavier are left out."], "structure": {"cell": {"a": 10.147, "b": 5.891, "c": 8.494, "beta": 103.39}, "sites": [["Sr", "8f", 0.1492, 0.1449, 0.1508], ["Pd", "8f", 0.1306, 0.3748, 0.4931], ["Sb", "4e", 0, 0.6604, 0.25]], "relaxed_in": "r²SCAN+rVV10", "starting_structure": "a calculated one from the Alexandria database"}, "values": {"plasma_frequency_eV": 1.93, "rms_fermi_velocity_1e5_m_per_s": 2.97, "resistivity_times_mean_free_path_1e-16_ohm_m2": 42.1, "lowest_plasma_frequency_eV": 1.54, "highest_plasma_frequency_eV": 2.32, "resistivity_times_mean_free_path_along_best_axis_1e-16_ohm_m2": 33.0, "resistivity_times_mean_free_path_along_worst_axis_1e-16_ohm_m2": 55.4}, "ground_state": {"method": "r²SCAN+rVV10", "program": "dft", "energy_above_hull_meV_per_atom": 57, "magnetic_order": "none"}, "notes_on_the_results": {"notes": ["The plasma frequency is 2.32 eV at 20° from c, 1.86 at 11° from [101] and 1.54 along b, with a root mean square of 1.93. On their own k-mesh, these sums have 0.40 states per eV and atom at the Fermi level.", "The resistivity times λ is 33.0 × 10⁻¹⁶ Ω m² at 19° from c, 43.7 at 19° from the normal to the bc plane and 55.4 along b, with a harmonic mean of 42.1."]}, "run_times": {"this_property": ["r²SCAN+rVV10 single point with band energies, 13 runs (10 atoms, 196 k-points): from 14 s (bands at 88 k-points) to 55 s (bands at 320 k-points) on 16 vCPUs, summing to 7.1 min.", "BoltzTraP2, band interpolation and Boltzmann transport, 4 runs (10 atoms, 4 bands): from 3 s (88 irreducible k-points) to 14 s (1,651 irreducible k-points) on 4 vCPUs (AMD EPYC), summing to 25 s.", "BoltzTraP2, band interpolation and Boltzmann transport (10 atoms, 4 bands, 4,720 irreducible k-points): 1.8 min on 32 vCPUs (AMD EPYC).", "Together these used 2.9 vCPU-hours."]}}